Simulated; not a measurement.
{"formula": "C2H5CuINS", "space_group": "P31c", "property": "surface energy and band edges", "of": {"face": "(0 0 0 1)", "terminations": ["I, with H at 1.33 Å beneath it as cut", "H, with S at 0.80 Å beneath it as cut"]}, "method": {"name": "r²SCAN+rVV10 on a slab", "program": "dft"}, "notes": ["The cut breaks 2.5 Cu–I (2.70 Å) bonds per nm², for the two new faces together.", "The slab's two sides differ, so its energy and stress are their means, and any pair of numbers is in the order of the terminations.", "The slab is bare and stoichiometric. A learned potential (PET-OMat) chose its cut.", "The values leave out spin–orbit coupling.", "The remaining notes are on the crystal's structure and ground state.", "r²SCAN binds monovalent Cu in halides too weakly against divalent Cu and the metal, by 0.3 to 0.5 eV for each Cu atom in our tests against measurement. So it makes the real CuCl, CuBr and CuI unstable, and halides with less Cu too stable.", "r²SCAN+rVV10 puts Cu's and Ag's filled d levels too high, so such a compound's gap is typically 0.6 to 1.1 eV too narrow, and can close."], "caution": "Some of these results are doubtful; see the notes after them.", "structure": {"cell": {"a": 11.667, "c": 7.95}, "sites": [["N", "6c", 0.0101, 0.2534, 0], ["H", "6c", 0.0737, 0.2379, 0.4873], ["H", "6c", 0.099, 0.2605, -0.0255], ["H", "6c", 0.1181, 0.5596, 0.9544], ["H", "6c", 0.1425, 0.5293, 0.1647], ["H", "6c", 0.2114, 0.4795, 0.9989], ["Cu", "6c", 0.1421, 0.6833, 0.546], ["C", "6c", 0.0025, 0.3598, 1.0303], ["C", "6c", 0.1271, 0.4896, 1.0368], ["S", "6c", 0.1467, 0.4953, 0.5647], ["I", "6c", -0.0133, 0.698, 0.7875]], "relaxed_in": "r²SCAN+rVV10", "starting_structure": "a measured one from the Crystallography Open Database", "slab": {"atoms": 198, "thickness_A": 23.9, "surface_cell": {"a": 11.67, "b": 11.67, "gamma": 120.0}}}, "values": {"mean_surface_energy_J_per_m2": null, "ionisation_energy_eV": null, "electron_affinity_eV": null}, "ground_state": {"method": "r²SCAN+rVV10", "program": "dft", "energy_above_hull_meV_per_atom": 144, "magnetic_order": "none"}, "notes_on_the_results": {"notes": ["As cut, the slab seems to have an electric field inside, from a polar cut or from charge that passes between its sides, and it wasn't relaxed. Another termination of this face needn't have one. Such a field tilts a slab's levels, and makes its energy depend on its thickness. So its figures are unreliable, and none is given as a value.", "The remaining notes are on the crystal's structure and ground state.", "The crystal's relaxation moved far from the starting structure."], "on_the_method": {"known_error": "None applies, since it gives no value."}}, "run_times": {"this_property": ["The learned potential PET-OMat, first guess at the structure, which DFT may not use (66 atoms): 35 s on 4 vCPUs (AMD EPYC).", "The learned potential PET-OMat, screening and relaxations of candidate slabs, 10 runs: from 10 s (at most 128 atoms) to 17 min (at most 200 atoms, 1 face) on 16 vCPUs, summing to 63 min.", "r²SCAN+rVV10 single point, 20 runs: from 15 s (66 atoms, 16 k-points) to 6.8 min (198 atoms, 20 k-points, cell with vacuum) on 16 vCPUs, summing to 43 min.", "r²SCAN+rVV10 single point (330 atoms, 15 k-points, cell with vacuum): 15 min on 32 vCPUs (Intel Xeon).", "r²SCAN+rVV10 relaxation in a fixed cell, 4 runs (cell with vacuum): from 74 s (132 atoms, 3 k-points, 12 steps) to 6.2 min (132 atoms, 3 k-points, 26 steps) on 16 vCPUs, summing to 16 min.", "r²SCAN+rVV10 single point with band energies, 2 runs: 16 s (66 atoms, 12 k-points, bands at 1 k-point) and 4.0 min (198 atoms, 3 k-points, bands at 10 k-points, cell with vacuum) on 16 vCPUs (Intel Xeon).", "HSE06 single point (66 atoms, 12 k-points): 48 s on 32 vCPUs (AMD EPYC).", "HSE06 single point (132 atoms, 2 k-points, cell with vacuum): 5.5 min on 16 vCPUs (Intel Xeon).", "Together these used 44 vCPU-hours.", "These runs were for 6 cuts of its faces together."]}}